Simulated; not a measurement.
{"material": "amorphous SiO₂/largely crystalline HfO₂ with an oxide layer of 50% Nb and 50% Tm", "family": "dipole layers between amorphous silica and largely crystalline hafnia", "design": {"dopant": "Tm", "codopant": "Nb", "share": 50}, "added_cations_1e14_per_cm2": {"Nb": 3.63, "Tm": 3.63}, "method": "Learned potentials made this structure. NEP89 quenched the two films, and PET-MAD relaxed them, and then, with every mass set to 25 u, melted the middle of the stack at 5000 K, held it at 3200 K for 4.5 ps, cooled it to 1400 K in 9 ps and then to 100 K, and relaxed it. r²SCAN in our DFT code at 500 eV (PAW, Γ point, dipole correction) then relaxed it for up to 12 steps, towards 0.12 eV/Å. Atoms tagged 0 stayed where the potentials put them, and those tagged 2 moved as one body. The undoped stacks' and crystalline oxides' values were calculated beforehand in our DFT code, with the same PAW files. A threshold shift is the vacuum step of a blank, which is the same stack with a layer of HfO₂, less this stack's. The learned potential is poor for open 4f shells, so it melted Lu in place of Tm, and only the DFT relaxation tells the two apart. There Tm is trivalent, with its 4f electrons held in the core, so their levels are left out of the gap.", "check_against_measurements": "This method missed its check: for six elements, differences between mean shifts were 0.32 V off, where 0.25 was allowed and predicting no change gives 0.44. That supports a large change's direction, and not its size. The other quantities are unchecked. No measured shift was compared for Nb. No measured shift was compared for Tm.", "limits": "There is no silicon channel, gate metal or fixed charge, and the layer was put at the interface by hand. The potentials have no explicit long-range electrostatics. PET-MAD's energies favour large dipoles more than r²SCAN's do, so it probably exaggerates differences between layers. The slab's free faces can set its gap. The melt's height is fixed by an assumed volume for each oxide, which the added thickness mostly repeats.", "note": "This is one small glass. Its step scatters from glass to glass by 0.6 to 1.2 V, depending on the layer, so only the mean of many is a prediction. A state's shares are as our DFT code divides it among the atoms, and another division would give other shares.", "caution": "Some of these results are doubtful; see the notes after them.", "zero_of_the_shifts": "The blank only adds HfO₂ to HfO₂, which should shift nothing, yet its vacuum step lies 0.26 ± 0.05 V from that of the stack with no layer, for an unknown cause. So the zero of these shifts is unsure by about that much, and those from the blank were mostly more negative than the measured ones. This layer's mean shift is negative from the blank and positive from the stack with no layer, so the calculation doesn't show which way it moves a threshold.", "threshold_shift_of_all_cells_V": {"mean": -0.153, "standard_error": 0.073, "cells": 128, "mean_from_the_stack_with_no_layer": 0.112}, "r2SCAN": {"vacuum_step_hafnia_less_silica_eV": -1.489, "slab_gap_eV": 3.164, "highest_filled_state_shares": {"Si": 0.0, "O": 0.95, "Hf": 0.01, "Tm": 0.03, "Nb": 0.01}, "lowest_empty_state_shares": {"Si": 0.02, "O": 0.33, "Hf": 0.01, "Tm": 0.0, "Nb": 0.65}, "threshold_shift_V": -0.29, "largest_force_left_eV_per_angstrom": 0.11, "dopants": {"Nb": {"effective_coordination_number": 4.61, "oxygen_bond_angstrom": 1.926, "share_of_its_oxygens_on_Si": 0.39, "share_of_its_oxygens_on_Hf": 0.44}, "Tm": {"effective_coordination_number": 4.99, "oxygen_bond_angstrom": 2.191, "share_of_its_oxygens_on_Si": 0.44, "share_of_its_oxygens_on_Hf": 0.56}}, "Si_O_Si_bridges": 39, "oxygens_on_one_Si": 18, "O_O_bonds": 0}, "structure_from_the_learned_potentials": {"cell_angstrom": [10.5, 10.5, 30.0], "elements": "Si O O Si O O O O O O O O O O Si O O O O Si O Si O Si O O O Si O O Si O Si Si O O O O O Si O O Si Si Si Si Si O O O O O O Si Si O O O Si Si Si Si O O O O O O Si Si O O O O O Hf O O Hf Hf O O O Hf Hf O Hf O Hf O O Hf O O O O O O O O O O Hf Hf O Hf O Hf Hf Hf O O Hf O O O O O O O O Hf O O O O O O Hf O O Hf O Hf Hf O Hf O Hf Hf Hf O O O O O Tm Nb O O Nb O Tm Nb O O Nb O O O O O O O Tm Tm O O", "tags": "011000001100101101111111010100100110011011101011111001101100001100000110122221121212221222111222221221211121111121112211121121211222111122212122111111111111111111111111", "positions_angstrom": [[5.218, 5.362, 8.241], [1.266, 6.167, 11.935], [8.068, 3.678, 9.666], [4.324, 3.213, 6.352], [1.137, 1.319, 6.168], [6.629, 0.207, 6.37], [0.399, 10.289, 8.322], [4.559, 6.758, 7.682], [1.784, 5.267, 9.557], [4.599, 2.244, 12.289], [2.836, 3.386, 5.71], [2.194, 7.564, 6.898], [0.878, 7.937, 10.018], [7.838, 1.337, 8.488], [1.619, 3.612, 9.487], [9.755, 5.836, 10.258], [4.456, 1.588, 6.481], [9.083, 9.364, 9.978], [3.809, 6.788, 11.83], [9.4, 0.2, 15.732], [5.381, 5.856, 9.846], [4.387, 9.816, 9.676], [3.648, 0.338, 10.711], [2.595, 6.266, 12.86], [0.028, 6.51, 5.75], [0.444, 10.154, 11.622], [10.154, 7.907, 7.903], [0.811, 6.351, 10.406], [5.563, 3.87, 5.476], [4.366, 4.037, 7.775], [8.302, 5.197, 17.062], [4.326, 9.26, 6.529], [7.028, 4.199, 6.178], [9.406, 4.561, 9.308], [7.004, 2.238, 13.321], [3.38, 8.829, 8.894], [7.637, 2.713, 6.386], [5.914, 10.372, 12.711], [3.015, 9.634, 15.016], [1.472, 2.885, 6.447], [2.37, 1.4, 12.904], [6.545, 1.697, 10.736], [6.06, 1.491, 12.269], [0.607, 7.782, 6.58], [1.169, 1.158, 17.356], [0.201, 0.11, 6.701], [9.425, 10.348, 11.256], [5.263, 8.637, 10.411], [7.996, 0.927, 15.548], [9.003, 9.143, 16.292], [8.408, 9.794, 12.418], [1.792, 2.91, 8.038], [9.182, 0.542, 6.389], [5.148, 7.075, 10.962], [7.909, 2.054, 9.926], [9.522, 5.233, 7.799], [6.364, 7.271, 12.093], [2.546, 2.812, 10.565], [10.381, 8.952, 9.135], [7.81, 1.194, 6.886], [5.103, 0.162, 6.922], [3.623, 8.076, 7.469], [0.021, 3.434, 9.684], [9.064, 1.375, 10.841], [5.194, 0.178, 8.53], [0.514, 9.245, 5.865], [6.644, 5.122, 7.473], [0.252, 3.848, 5.973], [9.777, 5.136, 6.212], [3.209, 1.697, 11.566], [3.414, 6.355, 16.167], [8.309, 4.967, 5.49], [10.416, 4.597, 20.902], [5.463, 8.495, 22.699], [5.464, 5.776, 22.515], [1.966, 7.03, 24.096], [1.965, 5.777, 22.515], [5.584, 2.265, 18.738], [8.981, 6.123, 20.408], [5.461, 1.775, 24.088], [5.638, 7.433, 18.854], [3.711, 0.482, 24.453], [3.698, 9.908, 20.843], [7.212, 9.613, 22.985], [0.213, 4.368, 23.002], [1.96, 3.25, 22.706], [4.025, 8.698, 19.12], [7.21, 2.922, 24.522], [8.96, 1.775, 24.091], [8.963, 3.253, 22.71], [3.525, 0.371, 18.553], [6.743, 2.458, 15.252], [8.922, 4.907, 18.596], [7.212, 8.177, 24.519], [1.956, 0.526, 22.502], [8.967, 5.781, 22.521], [8.96, 0.528, 22.502], [1.965, 8.497, 22.698], [0.265, 9.852, 20.774], [0.21, 2.922, 24.524], [5.461, 0.524, 22.501], [2.266, 1.297, 16.185], [3.713, 4.365, 22.995], [2.008, 0.699, 20.258], [9.387, 5.851, 16.054], [5.494, 6.021, 20.398], [3.714, 8.178, 24.517], [2.107, 6.271, 20.446], [3.899, 0.184, 16.52], [0.122, 3.522, 19.296], [7.271, 7.153, 20.768], [3.545, 2.007, 20.536], [5.464, 7.029, 24.098], [0.197, 7.149, 20.516], [3.775, 4.761, 20.78], [3.878, 8.716, 17.088], [7.21, 0.48, 24.458], [3.716, 5.733, 24.47], [3.903, 7.248, 20.652], [7.316, 9.888, 20.933], [1.109, 10.409, 18.406], [3.714, 9.613, 22.981], [7.255, 4.546, 20.741], [1.735, 4.856, 19.053], [7.214, 5.734, 24.475], [5.781, 9.954, 18.902], [8.964, 8.5, 22.707], [1.568, 2.358, 18.406], [8.997, 0.784, 20.417], [5.463, 3.249, 22.703], [0.221, 5.734, 24.478], [1.96, 1.775, 24.089], [3.716, 3.717, 16.796], [5.257, 0.858, 20.302], [7.305, 8.663, 19.352], [2.102, 7.953, 19.176], [0.215, 9.615, 22.983], [0.208, 0.48, 24.458], [8.966, 7.032, 24.103], [0.151, 8.614, 18.936], [7.212, 4.367, 23.0], [8.688, 7.552, 13.767], [3.711, 2.923, 24.519], [0.218, 8.178, 24.517], [7.524, 3.751, 16.879], [7.096, 1.908, 20.62], [3.598, 3.232, 14.704], [6.974, 8.787, 13.055], [2.938, 4.905, 13.619], [0.971, 8.048, 16.84], [7.098, 3.27, 19.228], [7.148, 6.353, 16.725], [1.515, 10.04, 13.383], [2.498, 7.882, 15.836], [8.909, 9.97, 18.932], [10.179, 1.218, 16.773], [8.393, 7.546, 15.52], [10.399, 10.408, 14.539], [6.663, 8.423, 14.882], [5.072, 1.435, 15.502], [5.562, 4.086, 14.93], [8.918, 7.475, 18.764], [5.641, 4.749, 18.757], [0.305, 1.919, 20.552], [3.558, 3.506, 18.892], [5.148, 5.303, 16.62], [8.851, 2.415, 19.002], [2.172, 7.521, 13.886]]}, "structure_after_r2SCAN": {"cell_angstrom": [10.5, 10.5, 30.0], "elements": "Si O O Si O O O O O O O O O O Si O O O O Si O Si O Si O O O Si O O Si O Si Si O O O O O Si O O Si Si Si Si Si O O O O O O Si Si O O O Si Si Si Si O O O O O O Si Si O O O O O Hf O O Hf Hf O O O Hf Hf O Hf O Hf O O Hf O O O O O O O O O O Hf Hf O Hf O Hf Hf Hf O O Hf O O O O O O O O Hf O O O O O O Hf O O Hf O Hf Hf O Hf O Hf Hf Hf O O O O O Tm Nb O O Nb O Tm Nb O O Nb O O O O O O O Tm Tm O O", "tags": "011000001100101101111111010100100110011011101011111001101100001100000110122221121212221222111222221221211121111121112211121121211222111122212122111111111111111111111111", "positions_angstrom": [[5.218, 5.362, 8.241], [1.278, 6.172, 11.89], [8.06, 3.726, 9.64], [4.324, 3.213, 6.352], [1.137, 1.319, 6.168], [6.629, 0.207, 6.37], [0.399, 10.289, 8.322], [4.559, 6.758, 7.682], [1.773, 5.319, 9.489], [4.642, 2.314, 12.215], [2.836, 3.386, 5.71], [2.194, 7.564, 6.898], [0.884, 7.958, 10.015], [7.838, 1.337, 8.488], [1.624, 3.666, 9.451], [9.747, 5.869, 10.248], [4.456, 1.588, 6.481], [9.057, 9.383, 9.937], [3.822, 6.87, 11.737], [9.534, 0.409, 15.498], [5.412, 5.865, 9.832], [4.388, 9.827, 9.664], [3.644, 0.36, 10.701], [2.625, 6.362, 12.764], [0.028, 6.51, 5.75], [0.49, 10.252, 11.402], [10.154, 7.907, 7.903], [0.804, 6.372, 10.371], [5.563, 3.87, 5.476], [4.366, 4.037, 7.775], [8.481, 5.378, 16.778], [4.326, 9.26, 6.529], [7.028, 4.199, 6.178], [9.409, 4.589, 9.307], [7.116, 2.319, 13.1], [3.38, 8.829, 8.894], [7.637, 2.713, 6.386], [5.932, 10.441, 12.608], [3.118, 9.796, 14.792], [1.472, 2.885, 6.447], [2.391, 1.556, 12.811], [6.503, 1.729, 10.61], [6.094, 1.544, 12.156], [0.607, 7.782, 6.58], [1.335, 1.42, 17.044], [0.201, 0.11, 6.701], [9.442, 10.433, 11.153], [5.302, 8.674, 10.386], [8.13, 1.131, 15.352], [9.154, 9.374, 16.1], [8.457, 9.932, 12.354], [1.792, 2.91, 8.038], [9.182, 0.542, 6.389], [5.2, 7.105, 10.924], [7.899, 2.109, 9.881], [9.522, 5.233, 7.799], [6.405, 7.291, 12.054], [2.618, 2.903, 10.49], [10.381, 8.952, 9.135], [7.81, 1.194, 6.886], [5.103, 0.162, 6.922], [3.623, 8.076, 7.469], [0.037, 3.478, 9.696], [9.059, 1.46, 10.792], [5.194, 0.178, 8.53], [0.514, 9.245, 5.865], [6.644, 5.122, 7.473], [0.252, 3.848, 5.973], [9.777, 5.136, 6.212], [3.253, 1.782, 11.481], [3.553, 6.558, 15.953], [8.309, 4.967, 5.49], [10.604, 4.876, 20.596], [5.651, 8.783, 22.391], [5.652, 6.064, 22.207], [2.154, 7.318, 23.788], [2.153, 6.065, 22.207], [5.784, 2.5, 18.438], [9.157, 6.395, 20.104], [5.649, 2.063, 23.78], [5.812, 7.683, 18.562], [3.899, 0.77, 24.145], [3.895, 10.172, 20.55], [7.4, 9.9, 22.677], [0.401, 4.656, 22.694], [2.148, 3.538, 22.398], [4.203, 8.934, 18.861], [7.398, 3.21, 24.214], [9.148, 2.063, 23.783], [9.151, 3.541, 22.402], [3.669, 0.617, 18.266], [6.876, 2.64, 15.01], [9.078, 5.126, 18.315], [7.4, 8.464, 24.21], [2.144, 0.814, 22.193], [9.155, 6.069, 22.213], [9.148, 0.816, 22.194], [2.153, 8.785, 22.39], [0.456, 10.14, 20.475], [0.399, 3.209, 24.216], [5.649, 0.812, 22.193], [2.45, 1.53, 15.883], [3.901, 4.653, 22.687], [2.191, 0.943, 19.959], [9.58, 6.038, 15.793], [5.678, 6.278, 20.089], [3.902, 8.466, 24.209], [2.277, 6.54, 20.147], [4.05, 0.365, 16.267], [0.307, 3.784, 18.998], [7.452, 7.432, 20.469], [3.736, 2.251, 20.242], [5.652, 7.316, 23.789], [0.364, 7.425, 20.199], [3.963, 5.028, 20.479], [4.024, 8.914, 16.84], [7.398, 0.768, 24.15], [3.904, 6.021, 24.162], [4.086, 7.502, 20.379], [7.483, 10.176, 20.615], [1.262, 10.677, 18.095], [3.902, 9.901, 22.673], [7.431, 4.821, 20.444], [1.923, 5.119, 18.764], [7.402, 6.022, 24.167], [5.943, 10.211, 18.594], [9.152, 8.787, 22.399], [1.735, 2.641, 18.061], [9.205, 1.045, 20.112], [5.651, 3.537, 22.395], [0.409, 6.022, 24.17], [2.148, 2.063, 23.781], [3.915, 3.92, 16.534], [5.456, 1.115, 20.007], [7.478, 8.928, 19.045], [2.281, 8.23, 18.915], [0.403, 9.903, 22.675], [0.396, 0.768, 24.15], [9.154, 7.32, 23.795], [0.318, 8.856, 18.601], [7.401, 4.655, 22.692], [8.798, 7.709, 13.571], [3.899, 3.21, 24.21], [0.406, 8.466, 24.209], [7.696, 3.945, 16.592], [7.282, 2.191, 20.356], [3.673, 3.29, 14.496], [7.033, 8.875, 12.923], [2.993, 5.03, 13.545], [1.068, 8.246, 16.634], [7.283, 3.517, 18.951], [7.337, 6.532, 16.466], [1.612, 10.118, 13.152], [2.62, 8.065, 15.646], [9.097, 10.221, 18.648], [10.351, 1.485, 16.45], [8.593, 7.742, 15.332], [10.497, 10.565, 14.287], [6.811, 8.585, 14.756], [5.232, 1.591, 15.257], [5.681, 4.221, 14.619], [9.076, 7.712, 18.442], [5.82, 4.986, 18.455], [0.515, 2.201, 20.246], [3.738, 3.745, 18.622], [5.323, 5.479, 16.276], [9.038, 2.652, 18.716], [2.225, 7.669, 13.723]]}, "notes_on_the_results": {"known_limit": "Where our DFT code holds a lanthanide's 4f shell in the core, it uses pslibrary's PAW files with an added f projector. That projector was set by agreement with VASP, so a repeat in VASP isn't wholly independent. "}, "run_times": ["melt and quench of 2 cells with the learned potential PET-MAD, 64 runs (168 atoms): 2,195 to 6,364 s each on 4 vCPUs (AMD EPYC, Intel Xeon).", "r²SCAN relaxation in our DFT code, 128 runs (168 atoms): 156 to 834 s each on 16 vCPUs (AMD EPYC, Intel Xeon).", "HSE06 single point in our DFT code, 4 runs (168 atoms): 662 to 961 s each on 16 vCPUs (AMD EPYC)."]}